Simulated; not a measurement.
{"formula": "TiCu2Au", "space_group": "F-43m", "property": "optical response and colour of a metal", "method": {"name": "r²SCAN", "program": "dft", "known_error": "In our tests on 21 metals, its reflectance near 633 nm missed the measured one by 4 percentage points in the median, but by 19 to 28 in copper, TiN and AuAl₂, and in an earlier test by 38 in VN."}, "notes": ["The spectrum is that of independent particles, without local fields or spin–orbit coupling. The free electrons' damping isn't calculated, but taken as 0.1 eV. The transitions between bands are smeared by 0.1 eV, and their lifetimes, which would smooth peaks and dips, are left out.", "A reflectance is a flat surface's at normal incidence, and the colour is that of its mirror reflection in daylight. They and ε are means over polarisations. The film is free-standing and has that mean ε, and the sunlight is AM1.5G. The sphere is far smaller than the wavelength, and a value for a range is a mean over photon energy. The dip is the lowest clear local minimum from 390 to 750 nm, and its place is only rough.", "r²SCAN puts the filled d bands of Cu and Au too high, so any transitions from them begin too low, in a true metal by some tenths of an eV.", "The lowest plasmon is taken as the first energy at which ε₁ rises through zero with an ε₂ under 2, or under 5 if that zero is sharp. The strongest peak of energy loss can lie far higher."], "values": {"unscreened_plasma_energy_of_free_electrons_eV": 4.26, "lowest_plasmon_eV": 5.51, "interband_onset_eV": null, "reflectance_percent": {"450 nm": 49, "550 nm": 43, "633 nm": 51, "650 nm": 53}, "permittivity_at_633_nm": {"ε1": -1.7, "ε2": 15}, "dip_in_reflectance": {"wavelength_nm": 420, "reflectance_percent": 41}, "interband_ε2": {"0.5 eV": 54, "0.75 eV": 50, "1 eV": 28, "1.25 eV": 22, "1.5 eV": 20, "2 eV": 14, "3 eV": 13, "5 eV": 7.4}, "plasmonic_quality_−ε1/ε2_at_633_nm": 0.11, "colour_CIELAB": {"L*": 73, "a*": 4, "b*": -3, "C*": 5}, "sunlight_absorbed_by_an_opaque_piece_percent": 44, "daylight_through_a_10_nm_film_percent": 31, "absorption_of_a_small_sphere_in_water_um2_per_um3": {"400 to 700 nm": 15, "700 to 1350 nm": 6.2}, "mean_interband_ε2_from_800_to_2500_nm": 33}, "structure": {"cell": {"a": 6.105}, "sites": [["Ti", "4a", 0, 0, 0], ["Cu", "4b", 0.5, 0.5, 0.5], ["Cu", "4c", 0.25, 0.25, 0.25], ["Au", "4d", 0.75, 0.75, 0.75]], "relaxed_in": "r²SCAN", "starting_structure": "a calculated one from the Open Quantum Materials Database"}, "ground_state": {"method": "r²SCAN", "program": "dft", "energy_above_hull_meV_per_atom": 81, "magnetic_order": "none"}, "notes_on_the_results": {"notes": ["The mean ε₁ first rises through zero at 2.05 eV, but with an ε₂ of 13 that is too damped to count as a plasmon. The lowest zero that is sharp, or has little loss, is the plasmon at 5.51 eV.", "Up to 8 eV, the mean ε₂ of the transitions between bands has local peaks of 18 at 2.6 eV, 23 at 3.6 eV and 10 at 6.1 eV. It is already over 1 at 0.3 eV, the lowest energy that is looked at, so no onset is given. A clear window, in which it stays under 1 just above the plasmon, is looked for only where the plasmon lies under 5 eV.", "Between 0.5 and 5 eV, a small sphere of it in water absorbs with its most prominent peak at 2.84 eV, where its cross-section for each volume is 22 μm² per μm³ and ε is 0.78 + 12i. By 5 eV that cross-section has risen further, to 72. The sphere's plasmon needs ε₁ near −3.5 and a small ε₂."]}, "run_times": {"this_property": ["r²SCAN single point with independent-particle optics (4 atoms, 1,024 k-points, 60 bands, k·p interpolation between the k-points): 25 s on 4 vCPUs (Intel Xeon)."]}}